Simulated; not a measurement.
{"formula": "Hf2TiZn3", "space_group": "P4/mmm", "property": "electric field gradients and quadrupole couplings", "method": {"name": "r²SCAN", "program": "dft", "known_error": "In our tests on 74 crystals, 83 quadrupole couplings of various elements lay typically 10% from the measured ones, and within 25% four times in five, though small ones can be far off."}, "notes": ["The gradients are for atoms at rest. Vzz is the tensor's principal value of largest size. A coupling is the size of eQVzz/h, for the isotope's tabulated quadrupole moment Q (Stone, IAEA, INDC(NDS)-0833, 2021). A site's number counts its element's sites in the structure's order.", "Spin–orbit coupling is left out, which can move the gradients at and beside Hf. In our tests it moved some heavy elements' by next to nothing, and Bi's in Bi₂Se₃ by over half."], "caution": "Some of these results are doubtful; see the notes after them.", "values": {"sites": {"Hf": {"Vzz_1e21_V_per_m2": 0.32, "asymmetry": 0.0, "isotope": "177Hf", "quadrupole_coupling_size_MHz": 26.2, "highest_NQR_line_MHz": 5.61}, "Ti": {"Vzz_1e21_V_per_m2": -0.32, "asymmetry": 0.0, "isotope": "49Ti", "quadrupole_coupling_size_MHz": 1.93, "highest_NQR_line_MHz": 0.414}, "Zn1": {"Vzz_1e21_V_per_m2": -0.26, "asymmetry": 0.0, "Vzz_axis": "along c", "isotope": "67Zn", "quadrupole_coupling_size_MHz": 0.762, "highest_NQR_line_MHz": 0.229}, "Zn2": {"Vzz_1e21_V_per_m2": -0.2, "asymmetry": 0.0, "Vzz_axis": "along c (towards a neighbouring Zn)", "isotope": "67Zn", "quadrupole_coupling_size_MHz": 0.595, "highest_NQR_line_MHz": 0.179}}}, "structure": {"cell": {"a": 3.226, "c": 9.701}, "sites": [["Hf", "2g", 0, 0, 0.3272], ["Ti", "1a", 0, 0, 0], ["Zn", "1d", 0.5, 0.5, 0.5], ["Zn", "2h", 0.5, 0.5, 0.1512]], "relaxed_in": "r²SCAN", "starting_structure": "a calculated one from the Alexandria database"}, "ground_state": {"method": "r²SCAN", "program": "dft", "energy_above_hull_meV_per_atom": 21, "magnetic_order": "none"}, "notes_on_the_results": {"notes": ["At Hf and Ti, a coarser mesh of k-points may change the gradient by up to a quarter, or by 0.04 × 10²¹ V/m² where it is small."]}, "run_times": {"this_property": ["r²SCAN single point with electric field gradients (6 atoms, 3,888 k-points): 17 s on 16 vCPUs (AMD EPYC).", "r²SCAN single point with electric field gradients (6 atoms, 1,800 k-points): 28 s on 4 vCPUs (AMD EPYC).", "Together these used 6.4 vCPU-minutes."]}}